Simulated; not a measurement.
{"formula": "K3PdPu2O9", "space_group": "P-3m1", "property": "magnetic ground state among collinear orders", "method": {"name": "r²SCAN", "program": "dft", "known_error": "On compounds of Ce, Yb and the actinides in our tests, it told rightly whether a magnet has a net moment or is an antiferromagnet in 29 of 41, and gave moments to 30 of 43 that have no magnetic order."}, "notes": ["The moments are spins alone, and a site's is that within a sphere whose radius is about 0.4 of its atom's shortest bond.", "A label such as O1 counts that element's sites, in the structure's order.", "The values with spin–orbit coupling rest on a further run, with no atom moved and the spins started along c. All the others leave it out. A small change in an actinide's spin doesn't show that the coupling matters little.", "The polarisation is averaged over about 0.1 eV.", "A partly filled 5f shell has several states in r²SCAN, and a calculation can end in one that is up to 0.1 eV per atom above the lowest, with another gap and another ranking of the magnetic orders.", "The moments on plutonium are the spins alone, without the orbital moment, which opposes the spin and is usually as large or larger. The real moments on plutonium, and their order, may be quite different, or they may vanish.", "The fillings of the 5f orbitals in these states weren't compared, so some of the difference between them may not be a coupling of the spins.", "Without a U, r²SCAN can turn an insulating oxide or halide with moments into a metal.", "r²SCAN can give a metal moments that are too large, or that the real one lacks, and can choose the wrong order."], "caution": "Some of these results are doubtful; see the notes after them.", "structure": {"cell": {"a": 5.834, "c": 7.174}, "sites": [["K", "1a", 0, 0, 0], ["K", "2d", "1/3", "2/3", 0.3362], ["Pd", "1b", 0, 0, 0.5], ["Pu", "2d", "1/3", "2/3", 0.8201], ["O", "3e", 0.5, 0, 0], ["O", "6i", 0.1646, 0.8354, 0.6687]], "relaxed_in": "r²SCAN", "starting_structure": "a calculated one from the Alexandria database"}, "values": {"magnetic_order": "ferromagnetic", "kind_of_order_is_decided_in_this_method": true, "net_moment_μB_per_formula_unit": 5.0, "magnetisation_T": 0.28, "site_moments_μB": {"Pd": 0.37, "Pu": 2.28, "O1": -0.14, "O2": -0.08}, "spin_polarisation_at_fermi_level_percent": 100, "whole_band_gap_of_the_insulating_spin_eV": 2.12, "with_spin_orbit": {"sizes_of_spin_moments_μB": {"Pd": 0.37, "Pu": 2.06}, "net_spin_moment_μB_per_formula_unit": 4.67}, "without_it_on_the_same_k_points": {"sizes_of_spin_moments_μB": {"Pd": 0.37, "Pu": 2.28}, "net_spin_moment_μB_per_formula_unit": 5.0}, "list_of_orders": [{"order": "parallel spins", "energy_meV_per_magnetic_atom": 0}, {"order": "spins opposed in 1/3 of the Pu–Pu pairs at 4.24 Å and 2/3 at 5.70 Å (no moment on Pd)", "energy_meV_per_magnetic_atom": 52}, {"order": "spins opposed in 1/6 of the Pd–Pu pairs at 4.08 Å, 5/6 of the Pu–Pu pairs at 4.24 Å and 1/3 at 5.70 Å", "energy_meV_per_magnetic_atom": 56}]}, "ground_state": {"method": "r²SCAN", "program": "dft", "energy_above_hull_meV_per_atom": 85}, "notes_on_the_results": {"notes": ["By their coarse meshes of k-points, the list's energies can be several meV off.", "The pairs that O bridges at over 140° are Pd–O–Pu at 4.08 Å (176°); and Pu–O–Pu at 4.24 Å (180°).", "This is the lowest state found from 12 collinear starts. The list's distances and energies, per Pd or Pu atom, are from rougher runs with fewer k-points, on the structure relaxed from parallel spins. With the two compared states relaxed and with the full k-points, the best other state (spins opposed in 1/3 of the Pd–Pu pairs at 4.08 Å, 2/3 of Pu–Pu at 4.24 Å and 2/3 at 5.70 Å) lies 29 meV per Pd or Pu atom higher. The list leaves out further states, from +62 up.", "The best other state, which lay at +62 meV per Pd or Pu atom in the rougher runs, has relaxed into a structure that differs from the ground state's by shifts of up to 0.11 Å. A start with parallel spins that is relaxed from there reaches no clearly lower form.", "The Pd ions lie on a symmetry axis and, by a rough count from the net moment, may have their d level partly filled, and no run started from a Jahn–Teller distortion that alternates from ion to ion. So r²SCAN could have missed a gap that needs such a distortion, or an order of the orbitals or charges.", "It is a half-metal, with its gap in the minority spin. r²SCAN puts the filled 5f levels of plutonium too high and the empty ones too low, which can close a gap, and then makes its magnetic order and spin polarisation unreliable.", "Spin–orbit coupling takes the ground state's density of states at the Fermi level from 0.22 to 0.31 per eV per atom."]}}